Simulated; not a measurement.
{"material": "amorphous Hf₅₇Al₄₃ oxynitride with 11% N", "family": "amorphous high-κ oxides", "design": {"base": "Hf", "second": "Al", "second_percent": 43, "third": null, "third_percent": 0, "fourth": null, "fourth_percent": 0, "nitrogen": 11}, "nominal_atomic_percent": {"Al": 15.97, "Hf": 21.17, "N": 6.91, "O": 55.94}, "method": "One cell of this glass, which learned potentials quenched from the melt and DFT then relaxed. One cell's values scatter about the glass's. Springs kept the hot anions from pairing. So fast a quench leaves more disorder than a real glass has, and the composition may really crystallise or unmix. VASP then calculated the cells in r²SCAN+rVV10 at one k-point, without spin. A cell counts as relaxed if no force is over 0.15 eV/Å. A learned potential proposes how the ions follow a strain or a field, and directions in which it slides are pinned. That can leave one cell's modulus a fifth too high. The moduli are Voigt's averages, an upper bound. Neighbours are counted within 1.32 times the cation's usual distance to its three nearest anions, and their means are over the cations. The mean bond length averages each kind of bond's median. The formation energy is from the elements' crystals and molecules, whose runs had their own cutoff and k-meshes, with no correction. The electrons' responses are plain r²SCAN's. The spectrum is of independent electrons on a finer mesh, with the empty bands raised by HSE06's shift. Tauc's line is fitted where α is 30,000 to 200,000 per cm, and no gap is given where it ends well below the cells' lowest transitions. The index is at 633 nm, from ε∞ in a finite field, with that spectrum's dispersion.", "check_against_measurements": {"summary": "Against measurements on dense films and bulk glasses of oxides and oxynitrides, this method's mean error, and its root-mean-square error in a change, were: density 1% low and 5% (45 cases); Young's modulus 18% low and 21% (29 cases); index 1% high and 3% (34 cases); dielectric constant κ 3% low and 37% (76 cases); Tauc gap 13% low and 23% (31 cases, and 1 with no value). Over amorphous materials of all sorts, they were 1% high and 2% for 50 bond lengths, and 1% high and 13% for 53 coordination numbers. No formation energy or thermal conductivity was compared.", "properties": {"density": {"bar": "met", "least_change_taken_as_resolved": "12%"}, "Young's modulus": {"bar": "missed, with an error in a change of 21% (23% among films), against a bar of 11% and 64% for predicting no change", "least_change_taken_as_resolved": "26%"}, "refractive index": {"bar": "missed, with an error in a change of 4.1% among films, against a bar of 3.5% and 19% for predicting no change", "least_change_taken_as_resolved": "7%"}, "dielectric constant κ": {"bar": "missed, with an error in a change of 37% (45% among films), against a bar of 15% and 90% for predicting no change", "least_change_taken_as_resolved": "57%"}, "Tauc gap": {"bar": "missed, with an error in a change of 23%, against a bar of 9% and 39% for predicting no change", "least_change_taken_as_resolved": "26%"}, "mean bond length": {"bar": "missed, with an error in a change of 2.7% among films, against a bar of 2% and 22% for predicting no change", "least_change_taken_as_resolved": "4%"}, "mean coordination number": {"bar": "missed, with an error in a change of 13% (15% among films), against a bar of 10% and 69% for predicting no change", "least_change_taken_as_resolved": "17%"}}}, "atoms_in_the_cell": {"Al": 17, "Hf": 21, "N": 7, "O": 57}, "density_g_per_cm3": 7.067, "youngs_modulus_gpa": 165.452, "mean_coordination": 5.395, "mean_bond_length_angstrom": 2.002, "formation_energy_ev_per_atom": -3.272, "bulk_modulus_gpa": 149.608, "shear_modulus_gpa": 62.877, "failures": [], "structure_from_the_learned_potential": {"cubic_cell_side_angstrom": 10.704, "positions_angstrom": {"Al": [[6.571, 8.495, 10.027], [4.897, 1.504, 1.907], [2.53, 6.205, 2.216], [4.508, 0.317, 9.767], [8.528, 6.515, 6.215], [1.534, 3.745, 1.024], [10.358, 6.262, 0.834], [3.297, 3.549, 9.097], [10.442, 0.956, 7.85], [5.428, 8.989, 7.348], [5.551, 1.691, 7.69], [9.148, 0.462, 4.582], [2.534, 4.631, 6.702], [10.572, 8.697, 5.261], [8.076, 9.428, 7.056], [1.674, 10.394, 3.313], [8.323, 4.913, 2.083]], "Hf": [[7.293, 2.217, 10.133], [2.314, 9.656, 7.775], [1.426, 1.84, 5.144], [9.549, 9.946, 10.008], [4.718, 2.897, 4.786], [4.989, 4.593, 1.444], [9.714, 1.583, 2.08], [7.106, 10.235, 1.66], [3.981, 6.654, 9.323], [0.224, 7.295, 8.194], [4.25, 8.888, 1.813], [5.655, 5.672, 6.607], [0.071, 5.392, 4.442], [8.216, 3.278, 6.476], [4.619, 10.428, 4.844], [2.622, 7.546, 5.183], [0.073, 3.651, 9.106], [1.788, 0.941, 0.284], [7.54, 5.245, 9.7], [5.814, 6.962, 3.682], [1.612, 8.584, 0.016]], "N": [[5.216, 1.318, 5.928], [0.12, 0.767, 3.833], [2.492, 9.899, 1.716], [4.889, 3.063, 2.761], [2.22, 7.61, 8.788], [6.359, 3.964, 0.003], [2.931, 0.784, 4.258]], "O": [[3.555, 7.824, 0.235], [6.152, 0.833, 9.191], [0.526, 3.509, 4.514], [4.03, 4.903, 7.711], [6.677, 5.431, 2.604], [0.861, 2.238, 1.647], [8.588, 5.873, 0.563], [1.814, 6.328, 3.77], [8.716, 0.84, 0.379], [1.812, 3.795, 8.033], [6.45, 9.515, 6.012], [10.274, 5.454, 8.392], [9.244, 9.795, 5.63], [2.947, 3.391, 5.546], [4.306, 6.512, 2.221], [6.413, 8.434, 2.481], [3.865, 1.243, 0.52], [5.243, 10.673, 2.806], [6.187, 4.0, 5.592], [6.454, 1.353, 1.113], [0.331, 4.707, 0.225], [0.238, 10.206, 0.703], [1.276, 6.994, 1.282], [1.071, 8.417, 6.543], [0.213, 1.377, 9.509], [8.711, 3.206, 2.173], [2.744, 4.524, 1.91], [10.369, 7.667, 10.25], [8.792, 3.546, 9.668], [8.336, 1.799, 5.287], [0.416, 9.465, 8.779], [9.903, 5.648, 2.611], [2.077, 2.912, 10.288], [3.596, 9.151, 6.17], [4.955, 7.315, 7.637], [9.971, 2.616, 7.364], [2.597, 10.323, 9.729], [1.559, 5.973, 6.199], [1.194, 0.62, 6.858], [9.043, 7.851, 7.356], [6.068, 6.81, 10.038], [4.355, 10.026, 8.259], [7.458, 5.564, 7.614], [6.899, 8.964, 8.401], [4.133, 8.448, 3.845], [6.919, 2.812, 7.974], [5.437, 9.634, 0.197], [1.257, 8.893, 4.165], [8.942, 10.702, 8.117], [4.082, 2.066, 8.615], [7.995, 9.004, 0.236], [3.82, 4.881, 10.253], [9.81, 7.16, 5.021], [8.391, 0.169, 3.011], [6.959, 6.789, 5.348], [9.091, 4.899, 5.632], [4.344, 6.228, 5.115]]}}, "structure_relaxed_by_dft": {"cubic_cell_side_angstrom": 10.702, "positions_angstrom": {"Al": [[6.566, 8.496, 10.023], [4.906, 1.509, 1.903], [2.535, 6.192, 2.215], [4.497, 0.315, 9.765], [8.523, 6.507, 6.212], [1.527, 3.743, 1.028], [10.359, 6.267, 0.836], [3.288, 3.546, 9.092], [10.429, 0.963, 7.85], [5.409, 8.982, 7.334], [5.559, 1.691, 7.699], [9.149, 0.464, 4.579], [2.534, 4.626, 6.699], [10.572, 8.704, 5.266], [8.067, 9.424, 7.053], [1.674, 10.395, 3.324], [8.318, 4.921, 2.075]], "Hf": [[7.295, 2.212, 10.132], [2.311, 9.652, 7.779], [1.434, 1.844, 5.165], [9.544, 9.942, 10.0], [4.728, 2.885, 4.788], [4.998, 4.595, 1.444], [9.705, 1.58, 2.071], [7.103, 10.23, 1.664], [3.976, 6.651, 9.321], [0.219, 7.291, 8.191], [4.246, 8.889, 1.803], [5.649, 5.68, 6.599], [0.076, 5.399, 4.447], [8.201, 3.283, 6.464], [4.632, 10.417, 4.838], [2.617, 7.55, 5.184], [0.069, 3.639, 9.114], [1.789, 0.945, 0.288], [7.553, 5.245, 9.692], [5.806, 6.97, 3.679], [1.612, 8.59, 0.017]], "N": [[5.237, 1.304, 5.933], [0.129, 0.768, 3.837], [2.484, 9.9, 1.717], [4.902, 3.068, 2.762], [2.221, 7.624, 8.78], [6.365, 3.973, 0.003], [2.938, 0.783, 4.265]], "O": [[3.564, 7.838, 0.22], [6.144, 0.827, 9.199], [0.538, 3.516, 4.525], [4.03, 4.9, 7.706], [6.671, 5.439, 2.602], [0.851, 2.235, 1.645], [8.589, 5.887, 0.561], [1.819, 6.329, 3.768], [8.719, 0.842, 0.372], [1.805, 3.796, 8.029], [6.446, 9.498, 6.0], [10.251, 5.449, 8.393], [9.242, 9.798, 5.636], [2.958, 3.383, 5.551], [4.303, 6.521, 2.213], [6.409, 8.445, 2.489], [3.87, 1.246, 0.52], [5.241, 10.676, 2.797], [6.186, 3.983, 5.611], [6.462, 1.355, 1.117], [0.328, 4.71, 0.225], [0.245, 10.217, 0.69], [1.287, 6.986, 1.274], [1.07, 8.418, 6.545], [0.206, 1.383, 9.506], [8.711, 3.212, 2.158], [2.75, 4.512, 1.908], [10.374, 7.664, 10.246], [8.789, 3.547, 9.683], [8.335, 1.807, 5.265], [0.415, 9.46, 8.782], [9.904, 5.654, 2.611], [2.067, 2.915, 10.285], [3.614, 9.137, 6.178], [4.946, 7.309, 7.632], [9.954, 2.62, 7.371], [2.584, 10.333, 9.719], [1.557, 5.969, 6.202], [1.181, 0.613, 6.863], [9.03, 7.846, 7.358], [6.062, 6.806, 10.033], [4.346, 10.003, 8.273], [7.457, 5.544, 7.598], [6.885, 8.959, 8.39], [4.131, 8.446, 3.843], [6.936, 2.8, 7.985], [5.438, 9.633, 0.197], [1.266, 8.893, 4.175], [8.931, 10.7, 8.116], [4.08, 2.062, 8.614], [7.99, 9.003, 0.23], [3.808, 4.875, 10.244], [9.815, 7.161, 5.034], [8.404, 0.161, 3.006], [6.958, 6.782, 5.344], [9.092, 4.895, 5.627], [4.348, 6.221, 5.105]]}}, "run_times": ["melt and quench on the learned potential PET-MAD-S 1.6 (with VASP's single points, to correct its pressure), 6 runs (97 to 102 atoms): 6,469 to 7,012 s each on 4 vCPUs (AMD EPYC).", "r²SCAN+rVV10 relaxation in VASP, 6 runs (97 to 102 atoms): 295 to 890 s each on 16 vCPUs (AMD EPYC, Intel Xeon).", "r²SCAN response to a field in VASP, 4 runs (97 to 102 atoms): 1,087 to 1,523 s each on 16 vCPUs (AMD EPYC).", "r²SCAN+rVV10 force constants in VASP, 4 runs (97 to 102 atoms): 485 to 710 s each on 16 vCPUs (AMD EPYC, Intel Xeon).", "r²SCAN+rVV10 elastic constants in VASP, 6 runs (97 to 102 atoms): 657 to 1,324 s each on 16 vCPUs (AMD EPYC, Intel Xeon).", "HSE06 levels in VASP, 4 runs (97 to 102 atoms): 147 to 288 s each on 16 vCPUs (AMD EPYC, Intel Xeon).", "r²SCAN optical spectrum in VASP, 4 runs (97 to 102 atoms): 549 to 715 s each on 16 vCPUs (AMD EPYC, Intel Xeon)."]}